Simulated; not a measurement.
{"formula": "LaOCl", "space_group": "P4/nmm", "property": "relaxed structure and ground state", "method": {"name": "vdW-DF2", "program": "VASP 6.6.1", "in_general": "The crystal is relaxed with density functional theory in VASP, a plane-wave PAW code, using vdW-DF2, a nonlocal van der Waals functional, with spin. DFT starts from a learned potential's guess (PET-MAD or PET-OMat) where that lies near the starting structure, and from the starting structure too where the guess goes far. A few collinear magnetic orders are tried wherever a moment survives, and the relaxation keeps the starting symmetry unless such an order lowers it. All this is at 0 K, for perfectly ordered crystals, without zero-point energy, spin–orbit coupling or a Hubbard U. VASP gives the energies, forces and stresses, and our own optimiser moves the atoms and the cell, with the stress corrected for the finite cutoff."}, "values": {"volume_Å3_per_atom": 20.99, "density_g_per_cm3": 5.02, "formation_energy_eV_per_atom": -3.529, "band_gap_eV": 3.93, "least_direct_gap_eV": 3.93, "magnetic_order": "none"}, "structure": {"origin_choice": 2, "cell": {"a": 4.212, "c": 7.099}, "sites": [["La", "2c", 0.25, 0.25, 0.1742], ["O", "2a", 0.75, 0.25, 0], ["Cl", "2c", 0.25, 0.25, 0.629]], "relaxed_in": "vdW-DF2", "starting_structure": "a measured one from the Crystallography Open Database", "before_relaxation": {"space_group": "P4/nmm", "origin_choice": 2, "cell": {"a": 4.12, "c": 6.883}, "sites": [["La", "2c", 0.25, 0.25, 0.1756], ["O", "2a", 0.75, 0.25, 0], ["Cl", "2c", 0.25, 0.25, 0.6299]]}}, "measured": ["Measured at 293 K: a = 4.120 Å and c = 6.883 Å (Maslen et al., Acta Crystallographica B, 1996; COD 2101549). The relaxed volume is 7.8% larger. In the measured cell, the relaxed fractional coordinates put every atom within 0.01 Å of its measured place."], "notes_on_the_results": {"notes": ["Relaxed LaOCl: space group P4/nmm, 6 atoms in the primitive cell, 20.99 Å³ per atom, 5.02 g/cm³", "Neighbours: La has 4 O at 2.44 Å and 5 Cl (1 at 3.23 and 4 at 3.29 Å) [1 more Cl at 3.87 Å]. O has 4 La at 2.44 Å. Cl has 5 La (1 at 3.23 and 4 at 3.29 Å). The shortest La–La distance is 3.87 Å.", "Formation energy: −3.529 eV per atom, from double hcp La (space group P6_3/mmc), O₂ molecules and Cl₂ molecules.", "Magnetism: no moments survive from a start with parallel spins.", "Band gap (vdW-DF2): 3.93 eV, direct, at Γ."]}, "run_times": {"this_calculation": ["VASP, vdW-DF2 single point, 2 runs (6 atoms): 38 s (36 k-points, spin-polarised, light settings) and 45 s (150 k-points) on 16 vCPUs (AMD EPYC).", "The learned potential PET-OMat, finite-difference Hessian to precondition DFT's relaxation (6 atoms): 10 s on 4 vCPUs (AMD EPYC).", "VASP, vdW-DF2 relaxation (6 atoms, 36 k-points, 5 steps): 99 s on 16 vCPUs (AMD EPYC).", "VASP, vdW-DF2 single point with band energies (6 atoms, 64 k-points, bands at 90 k-points): 69 s on 16 vCPUs (Intel Xeon).", "Together these used 68 vCPU-minutes."]}}